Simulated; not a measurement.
{"formula": "MgAs4", "space_group": "P4_12_12", "property": "point defect", "of": {"defect": "Sn on As's site", "site": ["As", "8b", 0.0692, 0.676, 0.7975]}, "method": {"name": "r²SCAN supercell at one k-point, searched from several starting structures in PBEsol, corrected for its size, and set against HSE06's band edges", "program": "VASP 6.6.1, with our DFT code for the band edges and the permittivity, and pydefect 0.10.1 for the correction", "known_error": "Twenty-four acceptors' levels were 0.26 eV from measured ones on average, and mostly too deep; formation energies were 0.5 eV off for Schottky and Frenkel pairs, nearly all in halides, and a like calculation of neutral oxygen vacancies was 0.8 eV off."}, "notes": ["Charges from +1 to −1 were calculated, in a supercell of 80 atoms whose images lie 10.9 Å apart. There, at one mean-value k-point, away from Γ, VASP relaxed nine defect structures with PBEsol, and then, with r²SCAN, the best at each charge that the defect held. A relaxation stops, often at its first step in the second functional, once it is predicted to gain under 4 meV more in the first or 8 meV in the second, and that gain is counted. One that runs out of steps may have up to 50 meV left. The size correction (after Kumagai and Oba) uses a static permittivity of 12.5 to 15.4 by axis. Of two sites it is on the one that is lowest at a charge of −1, by 0.77 eV in PBEsol. Its other charges were started only there, and on another site its levels may differ.", "The remaining notes are on the crystal's structure and ground state.", "The gap in r²SCAN is typically 20 to 30% too narrow, by our tests."], "caution": "Some of these results are doubtful; see the notes after them.", "values": {"host_band_gap_eV": 1.47, "stable_charges": [0, -1], "transition_levels": [{"charges": "0/-1", "above_valence_band_eV": 0.34, "below_conduction_band_eV": 1.14}], "formation_energy_with_fermi_level_at_valence_band_top_eV": {"+1": 1.35, "0": 1.02, "-1": 1.35}, "formation_energy_with_fermi_level_in_mid_gap_eV": 0.62, "growth_for_these_energies": {"favours_the_defect": "most", "chemical_potentials_from_elements_at_0_K_eV": {"Sn": -0.15, "As": -0.01}, "in_equilibrium_with": ["solid SnAs (structure by analogy)", "solid MgSnAs₂ from the Materials Project"]}, "unpaired_electrons": {"0": 1, "-1": 0}, "capture_of_a_carrier": {"charge_before": 0, "captures": "electron", "zero_phonon_line_eV": 1.14, "relaxation_energy_eV": 0.17, "mean_phonon_energy_meV": 22, "huang_rhys_factor": 7.8, "classical_barrier_to_nonradiative_capture_eV": 1.35, "emission_peak_if_radiative_eV": 0.96, "emission_width_at_300_K_eV": 0.23}}, "structure": {"cell": {"a": 5.435, "c": 15.895}, "sites": [["Mg", "4a", 0.1974, 0.1974, 0], ["As", "8b", 0.0205, 0.9007, 0.1251], ["As", "8b", 0.0692, 0.676, 0.7975]], "relaxed_in": "r²SCAN", "starting_structure": "a measured one from the Crystallography Open Database"}, "ground_state": {"method": "r²SCAN", "program": "our DFT code", "energy_above_hull_meV_per_atom": 0, "magnetic_order": "none"}, "notes_on_the_results": {"notes": ["Aligned by the mean electrostatic potential, HSE06's valence-band top lies 0.19 eV below r²SCAN's, and its conduction-band bottom 0.14 eV above r²SCAN's, whose gap is 1.14 eV with the supercell's settings. Unless it is said below, a deep level stays put while those edges move, so its depth changes by that edge's shift.", "No positive state was found to be stable in the gap (though the crossing (+1/0) lies only 0.33 eV inside the valence band).", "At a charge of −1, it has 3 As at 2.63 to 2.66 Å and 1 Mg at 2.94 Å, where As had 3 As at 2.42 to 2.47 Å and 1 Mg at 2.96 Å. At a charge of 0, with one unpaired electron and 33% of the atoms' spin on one Sn, it has 3 As at 2.61 to 2.64 Å and 1 Mg at 3.09 Å, where As had 3 As at 2.42 to 2.47 Å and 1 Mg at 2.96 Å.", "At a charge of 0 the defect can capture an electron from the conduction-band bottom, which frees 1.14 eV. The atoms then move, by 2.4 amu^½ Å in mass-weighted distance, and give 0.17 eV to phonons, so the emission peaks at 0.96 eV. Of that relaxation, 0.03 eV is the correction for the cell's size, mostly for the ions' polarisation beyond it. The motion and its forces are only those within the cell. By the forces that set off that motion, the phonons' mean energy is 22 meV, and so the Huang–Rhys factor is 7.8. That makes the band 0.14 eV wide at half its height in the cold, and 0.23 eV at 300 K. The two states' parabolas cross 1.4 eV up, which is the classical barrier to capture without light. Any error in HSE06's gap passes into these energies. Stiff modes rule the phonons' mean energy, so the Huang–Rhys factor is a lower bound. In our tests in GaN, this method's emission peaks were 0.15 to 0.9 eV too low.", "With the Fermi level less than 0.12 eV below the conduction-band bottom its energy is below zero, so it would form until it had pushed the Fermi level back.", "At a charge of +1, where it isn't stable, the last carriers may be the band's own, which only so small a cell holds near the defect. Only the nearest neighbours are listed, so longer bonds may be left out."]}, "run_times": {"this_property": ["Our DFT code, r²SCAN single point (20 atoms, 18 k-points): 17 s on 4 vCPUs (Intel Xeon).", "Our DFT code, HSE06 single point with band energies (20 atoms, 36 k-points, bands at 3 k-points): 4.5 min on 16 vCPUs (Intel Xeon).", "Our DFT code, r²SCAN single point with band energies (20 atoms, 36 k-points, bands at 4 k-points): 36 s on 4 vCPUs (Intel Xeon).", "Our DFT code, r²SCAN DFPT Γ-point phonons, permittivity and Born charges with their ground state (20 atoms, 50 k-points, further k-points of its own for the field's response): 3.2 min on 16 vCPUs (AMD EPYC).", "pydefect, finite-size charge corrections, 11 runs: 2 to 3 s each on 4 vCPUs (AMD EPYC), summing to 23 s.", "Its runs, timed or not, include those on the perfect crystal, and any on an element, but not those behind its hull of competing phases."]}}